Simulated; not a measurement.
{"formula": "Sr4Cr3O10", "space_group": "I4/mmm", "property": "infrared spectrum", "method": {"name": "r²SCAN+U (U = 1 eV on Cr), from the harmonic vibrations at Γ and the Born charges, with those charges from Berry phases, and with the electronic permittivity in HSE06", "program": "dft", "known_error": "In our tests of r²SCAN on 200 measured infrared and Raman lines of 41 crystals, half of the frequencies were within 1.6% and nine in ten within 7%, soft ones worst, but no intensity was compared with a measurement; none of those tests was on a magnet."}, "notes": ["By symmetry, the optical modes are 6A1g + B1g + 7Eg, seen in Raman spectra alone; 7A2u + 9Eu, seen in infrared spectra alone; and 2B2u, seen in neither.", "Only a few kinds of bond are examined in naming a mode's motion, so it may also stretch others.", "The magnetic order has less symmetry than the atoms, and the modes are averaged over its domains, so any splitting that it causes is left out.", "The lines are at their harmonic, transverse frequencies. Stability away from Γ wasn't calculated. Intensities are areas, averaged over directions and for a mole of the formula as it's written. A relative one has the largest as 100, and is null where symmetry forbids the line. Brackets give the direction of the field that is absorbed. Only the main shares of the kinetic energy are given.", "The remaining notes are on the crystal's structure and ground state.", "r²SCAN+U can choose the wrong magnetic order, or give one to a crystal that really has none."], "structure": {"cell": {"a": 3.858, "c": 27.245}, "sites": [["Sr", "4e", 0, 0, 0.2998], ["Sr", "4e", 0, 0, 0.4324], ["Cr", "2a", 0, 0, 0], ["Cr", "4e", 0, 0, 0.1383], ["O", "4c", 0, 0.5, 0], ["O", "4e", 0, 0, 0.0685], ["O", "4e", 0, 0, 0.2074], ["O", "8g", 0, 0.5, 0.1374]], "relaxed_in": "r²SCAN+U (U = 1 eV on Cr)", "starting_structure": "a calculated one from the Open Quantum Materials Database"}, "values": {"infrared_active_lines": 16, "strongest_line_cm-1": null}, "ground_state": {"method": "r²SCAN+U", "program": "dft", "energy_above_hull_meV_per_atom": 20, "magnetic_order": "antiferromagnetic"}, "notes_on_the_results": {"notes": ["For one entry of the Born tensor of the site Cr1, r²SCAN+U gives 2.28 e and HSE06 gives 5.86 e. So large a difference is rare in our runs, and either calculation's Born charges may be far off, as may any figure that rests on them.", "In our tests HSE06's electronic permittivity was 5% below the measured one in MnO, and 7 to 25% below PBEsol+U's in four oxides. In r²SCAN+U the gap is only 0.29 eV, under the 0.3 eV that we ask of an infrared spectrum. So the spectrum's numbers are only as calculated, and none but the number of lines counts as a value.", "The Born charges, as means over directions and each element's atoms, are 2.59 for Sr, 5.90 for Cr and −2.81 for O. A line's dipole needn't follow from the mean Born charges, since their principal values run from 1.03 to 4.68 for Sr, from 2.28 to 6.57 for Cr and from −6.80 to −0.60 for O.", "The remaining notes are on the crystal's structure and ground state.", "In our tests on oxides of tetravalent or pentavalent Cr, so narrow a gap in r²SCAN with a U was typically a quarter of HSE06's. So it may be several times too narrow, though the only one that we could set against measurement was too wide."]}, "run_times": {"this_property": ["r²SCAN+U finite-difference Γ-point phonons with their ground state (34 atoms, 100 k-points, spin-polarised): 1.7 h on 16 vCPUs (AMD EPYC).", "r²SCAN+U single point with Berry-phase polarisation, 23 runs (34 atoms, 7×7×7 k-mesh, spin-polarised): 5.4 to 28 min each on 32 vCPUs, summing to 4.8 h.", "HSE06 single point (34 atoms, 20 k-points, spin-polarised): 10 min on 16 vCPUs (AMD EPYC).", "HSE06 DFPT permittivity and Born charges with their ground state (34 atoms, 20 k-points, spin-polarised): 46 min on 32 vCPUs (AMD EPYC).", "Together these used 208 vCPU-hours."]}}